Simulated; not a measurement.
{"formula": "Sr6SeS5", "space_group": "C2/m", "property": "effective masses", "method": {"name": "r²SCAN+rVV10 without spin–orbit coupling or phonons, as the bare bands' conductivity masses, averaged over each edge's carriers at 300 K", "program": "The DFT code and BoltzTraP2 26.3.1", "known_error": "In our tests against HSE06 with spin–orbit coupling, r²SCAN's mean masses were 8% off for the electrons of 12 semiconductors and 13% off for the holes of nine, which were mostly too light."}, "notes": ["A carrier's mass is the harmonic mean over directions.", "The distance to the next band is the least at one k-point, among the states within 0.1 eV of the edge.", "Coordinates of k are in the reciprocal axes of the conventional cell.", "The remaining notes are on the crystal's structure and ground state.", "The gap in r²SCAN+rVV10 is typically 20 to 30% too narrow, by our tests."], "values": {"electron_mass_mₑ": 0.41, "electron_masses_by_direction_mₑ": {"along b": 0.42, "across that direction": 0.41}, "electron_density_of_states_mass_mₑ": 1.0, "effective_density_of_conduction_states_at_300_K_per_cm3": 2.6e+19, "conduction_bottom_at": "zone-boundary point k = (0.5, 0.5, −0.5)", "distance_to_the_next_conduction_band_eV": 0.63, "hole_mass_mₑ": 0.93, "hole_masses_by_direction_mₑ": {"along b": 0.91, "at 13° from the normal to the bc plane": 0.93, "at 13° from c": 0.94}, "hole_density_of_states_mass_mₑ": 1.8, "effective_density_of_valence_states_at_300_K_per_cm3": 6.3e+19, "valence_top_at": "Γ", "distance_to_the_next_valence_band_eV": 0.0}, "structure": {"cell": {"a": 7.416, "b": 12.844, "c": 7.414, "beta": 109.48}, "sites": [["Sr", "4i", 0.2543, 0, 0.7466], ["Sr", "8j", 0.2464, 0.3306, 0.7477], ["Se", "2a", 0, 0, 0], ["S", "2d", 0, 0.5, 0.5], ["S", "4g", 0, 0.3333, 0], ["S", "4h", 0, 0.1659, 0.5]], "relaxed_in": "r²SCAN+rVV10", "starting_structure": "a calculated one from the Alexandria database"}, "ground_state": {"method": "r²SCAN+rVV10", "program": "dft", "energy_above_hull_meV_per_atom": 4, "magnetic_order": "none"}, "notes_on_the_results": {"notes": ["Two bands meet at the valence top."]}, "run_times": {"this_property": ["r²SCAN+rVV10 single point with band energies, 6 runs (12 atoms, 3×3×3 k-mesh): from 9 s (bands at 55 k-points) to 19 s (bands at 256 k-points) on 16 vCPUs (AMD EPYC), summing to 80 s.", "BoltzTraP2, band interpolation and Boltzmann transport (12 atoms, 5 bands, 667 irreducible k-points): 27 s on 4 vCPUs (Intel Xeon).", "Together these used 23 vCPU-minutes."]}}